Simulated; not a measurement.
{"formula": "Na3Cr3USe8", "space_group": "R-3m", "property": "refractive index and optical absorption", "method": {"name": "r²SCAN by independent particles, moved to HSE06's gap, without excitons, local fields, phonons or spin–orbit coupling", "program": "dft", "known_error": "In our test on PbTe, whose gap spin–orbit coupling nearly closes, this method falsely made it a solar cell of 28% efficiency."}, "notes": ["Spin–orbit coupling, which is left out, splits a partly filled f shell, and may change the gap and this spectrum markedly.", "HSE06 can open a false gap in a magnetic chalcogenide, pnictide or intermetallic compound of V, Cr, Fe, Co or Ni that is really a metal, or make a real gap far too wide: in one of our tests three times the measured one.", "The onsets share the error of HSE06's gap. We have no test on such magnets, and in our tests on four magnetic dioxides of actinides HSE06 missed the measured gap by 0.3 eV on average.", "Coordinates of k are in the reciprocal axes of the conventional cell.", "The remaining notes are on the crystal's structure and ground state.", "A partly filled 5f shell has several states in r²SCAN, and a calculation can end in one that is up to 0.1 eV per atom above the lowest, with another gap and another ranking of the magnetic orders.", "The ground state's moments on uranium are the spins alone, without the orbital moments that spin–orbit coupling brings. The real moments on uranium, and their order, may be quite different, or they may vanish.", "r²SCAN puts the filled 5f levels of uranium too high and the empty ones too low, so the real gap may be much wider than r²SCAN's.", "With spin–orbit coupling a gap in r²SCAN is usually too narrow, so it needn't be nearer the real one than the gap without.", "r²SCAN can choose the wrong magnetic order, or give one to a crystal that really has none."], "caution": "Some of these results are doubtful; see the notes after them.", "structure": {"cell": {"a": 7.607, "c": 20.602}, "sites": [["Na", "9d", 0.5, 0, 0.5], ["Cr", "9e", 0.5, 0, 0], ["U", "3a", 0, 0, 0], ["Se", "6c", 0, 0, 0.267], ["Se", "18h", 0.1539, 0.8461, 0.5941]], "relaxed_in": "r²SCAN", "starting_structure": "a calculated one from the Alexandria database"}, "values": {"refractive_index_at_long_wavelengths": 2.75, "electronic_permittivity": 7.55, "refractive_index_at_589_nm": 3.12, "refractive_index_at_589_nm_by_polarisation": {"across c": 3.36, "along c": 2.59}, "birefringence_at_long_wavelengths": 0.452, "birefringence_at_589_nm": 0.768, "abbe_number": null, "onset_of_direct_absorption_at_1_per_μm_eV": 1.55, "onset_above_band_gap_eV": 0.27, "onset_of_direct_absorption_at_10_per_μm_eV": 1.65, "direct_absorption_at_589_nm_per_μm": 8.7, "efficiency_of_an_ideal_solar_cell_0.5_μm_thick_by_direct_absorption_percent": 24.3}, "ground_state": {"method": "r²SCAN", "program": "dft", "energy_above_hull_meV_per_atom": 31, "magnetic_order": "ferromagnetic", "kind_of_order_is_decided_in_this_method": false}, "notes_on_the_results": {"notes": ["Spin–orbit coupling takes much of r²SCAN's gap, so this spectrum, which lacks it, may be far from the real one.", "Every transition is moved up by 1.03 eV, which makes the least direct gap 1.55 eV, as in HSE06. The band gap in HSE06 is 1.28 eV, and without phonons nothing is absorbed between the two.", "The transition across r²SCAN's least direct gap, at a point near k = (0, 0.46, 1.12), is weak: its Kane energy 2|p|²/m is 0.03 eV, as a mean over polarisations (0.03 across c and 0.02 along c). The first transition at that point whose mean Kane energy is 1 eV or more lies 1.70 eV higher.", "The polarisations' onsets lie close together: their spread, from where one reaches 1 per μm to where all do, is 0.01 eV.", "Up to 9 eV, the mean ε₂, smoothed by 0.1 eV, has peaks of 3.5 at 1.7 eV, 3.7 at 2.4 eV, 7.4 at 4.1 eV and 7.7 at 4.8 eV.", "Light of 589 nm lies above the direct gap, so the index there is the real part of a complex one, which we haven't tested and which can change fast with the wavelength. The mean index doesn't rise from 656 nm to 486, where it is 2.69 and 2.61, so it has no Abbe number.", "Sunlight (AM1.5G) offers 36.3 mA/cm² above the band gap of 1.28 eV, of which a film 500 nm thick on a mirror, with no reflection at its front, absorbs 27.1 by direct transitions. With only the radiative loss of a perfect absorber with that gap, a film's efficiency would be 24.3%. That is as uncertain as the absorption near the edge.", "The shift exceeds the gap that it corrects, so the strength of the absorption near the edge is uncertain. Where that absorption is strong, the index is uncertain too, even at long wavelengths. In a magnet one shift for all transitions is crude, and those within an ion's own shell, which colour many such crystals, are missing. With uranium, spin–orbit coupling could lower the edge by anything from almost nothing to about 1.2 eV, and no value from this spectrum is corrected for that. If p, d or f levels of uranium form a band edge, spin–orbit coupling mixes them, which can brighten a weak or forbidden transition, though not one that parity forbids. r²SCAN misplaces the f levels of uranium, so the transitions from or to them are unreliable.", "The remaining notes are on the crystal's structure and ground state.", "The magnetic order is undecided, since the lowest states are too close to rank with confidence."]}, "run_times": {"this_property": ["HSE06 single point with band energies, 2 runs (15 atoms, 25 k-points, bands at 4 k-points, spin-polarised): 4.6 to 11 min each on 16 vCPUs (Intel Xeon).", "PBEsol+U single point, 6 runs (15 atoms, 2×2×2 k-mesh, spin-polarised): 26 s to 1.7 min each on 4 vCPUs (Intel Xeon), summing to 5.5 min.", "PBEsol+U search for the lowest filling of the orbitals (15 atoms, 2×2×2 k-mesh, spin-polarised, light settings): 5.7 min on 4 vCPUs (Intel Xeon).", "r²SCAN single point with independent-particle optics, stopped by an error, 2 runs (15 atoms, 400 k-points, 92 empty bands, spin-polarised): 1.8 to 2.5 min each on 16 vCPUs (Intel Xeon).", "r²SCAN single point with independent-particle optics (15 atoms, 400 k-points, 92 empty bands, k·p interpolation between the k-points, spin-polarised): 20 min on 32 vCPUs (Intel Xeon).", "r²SCAN single point with independent-particle optics (15 atoms, 400 k-points, 1 k-point for the optics, 50 empty bands, spin-polarised): 2.1 min on 16 vCPUs (Intel Xeon).", "Together these used 17 vCPU-hours."]}}